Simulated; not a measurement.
{"subject": "A step of wet etching: the Ga–P bond of Ga(OH)₂(H₂O)–PH₂, attacked in water by OH⁻, with 3 further water molecules", "context": "The cluster is a free molecule that stands for one site of GaP, with no lattice to hold it. A metal starts with at most four neighbours here, fewer than it has in many solids, and so may react far more easily than its film. Its levels include its uptake of water, which is taken to be fast, so they aren't like for like with a nonmetal's. It can take up only the case's own few waters, which it shares with any second metal, so it may still have too few. The etchant is met in TMAH, KOH and ammonia baths. Clusters and etchants are crossed systematically, so this needn't be a workable etch, and one step's rate isn't a film's etch rate.", "cluster_smiles": "[OH][Ga:1]([OH])(<-[OH2])[PH2:2]", "etchant_smiles": "[OH-:3]", "numbered_atoms": "1 is the centre, 2 leaves it, and 3 or an atom like it attacks. Protons on N, O, S and halogens are free to move, so the names are of the starting forms.", "total_charge": -1, "method": {"search": "A learned potential (OrbMol-v2), with a correction for the solvent that we fitted to DFT, searched at random for the complexes, intermediates and saddles, with protons passing directly or by way of the other molecules. It kept only paths on which the named etchant breaks the named bond, though a water may bind the centre too, and which leave the cluster's other bonds whole. So an attack by another of the molecules, on another bond or on a capping group may be faster. Most of that search ran on a quicker network that we taught to copy the potential, which then refined the lowest. A second search tried more of the waters on each metal, and other ways of sharing them and their protons, at the minima and saddles of the likelier paths, and a third did so again at those that then seemed to decide the barrier. DFT converged those that seemed clearly lower, and ωB97M-V chose among them. B3LYP-D4 binds each of a metal's ligands about 10 kJ/mol more weakly than ωB97M-V. That, and its liking for H₃O⁺, were then allowed for in choosing those forms, the paths and the side wells. All structures are closed shells, so no path by way of radicals, or of the solid's own electrons and holes, was searched.", "structures_and_vibrations": "B3LYP-D4 in PySCF, in a C-PCM continuum of water with SMD's radii (but at least 2 Å for metals), then converged the lowest candidates, followed each saddle downhill to both its ends by relaxations in short steps, and gave the vibrations, by differences of its forces. Its basis is def2-SVP on H to F, and def2-TZVP on heavier atoms without the main groups' f functions, with diffuse functions on N, chalcogens and halogens. Every structure, vibration and energy here is from DFT or beyond. ", "energies": "Final energies are single points by PySCF, in the def2-TZVPD basis with density fitting, in SMD's continuum of water at 25 °C, with SMD18's radii for Br and I and at least 2 Å for each metal. Elements past Kr have def2's scalar-relativistic core potentials, and there is no other relativity, no spin–orbit coupling and no counterpoise correction. The second continuum is C-PCM, with 1.2 times the van der Waals radii (1.32 Å for H, and at least 2.4 Å for metals) and no surface tensions. The values in a vacuum are on the same structures. There most ions with two or more negative charges don't bind their last electrons, which only the basis holds in. CCSD(T) is a composite estimate of its basis limit in a vacuum, with ωB97M-V's solvation energy added: Hartree–Fock in quadruple zeta, MP2's correlation extrapolated from triple and quadruple zeta (both by PySCF), and Psi4's DLPNO-CCSD(T) less its local MP2 in triple zeta, with its normal cut-offs, but for a tight one on pairs and looser ones on triples. The bases are jun-cc-pV(n+d)Z for H, B to F and Al to Cl, cc-pwCVnZ for the d block, and aug-cc-pwCVnZ less its highest diffuse shell for the heavier p block, with core potentials from Cu on. The d block's outer cores and the heavier p block's d shells are correlated, and other cores are frozen. On 14 small reactions of ours, the local approximation was 0.014 eV (0.6% of their mean size) from canonical CCSD(T) on average, and at most 0.04 eV (3%), and bound every complex a little too weakly.", "charges_and_bond_orders": "Charges, Wiberg's bond orders (both in intrinsic atomic orbitals) and frontier levels are ωB97M-V's in SMD. Atoms are numbered by their lines in that point's own structure, and angles are in degrees.", "free_energies": "A free energy adds to each method's energy the zero-point and thermal terms of a rigid rotor and harmonic oscillator, with Grimme's free-rotor entropy for soft modes, at 1 mol/L. Each state is the lowest arrangement that was found for it, with no symmetry number or entropy of conformers, so values are for one bond. Changes of conformer and of hydrogen bonds, the moves of protons away from an intermediate's centre or within the reactants' and products' complexes, and a metal's uptake of water are all taken to be fast.", "barriers_and_rates": "The barrier is the largest rise in free energy along the path, from the separate reactants, their complex, or any intermediate that is reached before that rise's top. B3LYP-D4, with estimated thermal terms, judges which minima off the path are so reached. But where such a minimum seemed deep enough to raise the barrier, and its way in lay within about 30 kJ/mol of that top, ωB97M-V at 25 °C settles it for all methods. Every method's barrier is along the path that is lowest by ωB97M-V, which needn't be its own lowest. Rates are Eyring's, with no tunnelling or recrossing. The continuum is that of pure water at 25 °C at every temperature, which is a rough stand-in for a hot or concentrated bath, and its own entropy is counted in the energy. Bringing molecules together costs a gas's entropy here, so a barrier from the separate reactants probably grows too fast with temperature, by roughly 15 kJ/mol in 100 K, and these rates give no reliable activation energy."}, "known_errors": "These calculations missed their check against measurements, in every method. On 31 measured rates of molecules in water, ωB97M-V's barriers are 13 kJ/mol (17%) off on average, which is over a hundredfold in rate. It orders 49 of 53 clearly different pairs of molecules' rates rightly, but its differences are about as far off as the measured ones are large. Against 19 etch rates of Si, Ge and their compounds, each taken as one site's barrier, it's 27 kJ/mol (30%) off, and orders only 16 of 21 clear pairs rightly, so it doesn't predict selectivities. Its 22 activation energies are 30 kJ/mol (51%) too low on average. No molecule tested an oxidation, fluoride's attack on Si, or any bond of Si or Ge but Si–O, and nothing tested HfO₂, ZrO₂, a low-k film or any III–V compound but AlN. For metals, ωB97M-V's barriers are 15 kJ/mol (29%) too low on average for eight exchanges on dissolved Al and Ga. Against nine etch rates of metals' oxides they are 44 (54%) too low, and order only 8 of 14 clear pairs rightly. Water's own path also runs in such a bath, so a barrier above water's doesn't mean that this etchant slows the step. In our own tests, three new searches in place of the one, with an earlier and less thorough way of following them up, moved 102 barriers by 4 kJ/mol (6%) on average, 13 of them by over 10, and by at most 26. Converging and vibrating the structures again in a triple-zeta basis on every atom moved 21 smaller cases' barriers by 1.2 kJ/mol (1.4%) on average, and by at most 4. The forces leave out the grid's response. Adding it, on a finer grid, moved 34 structures' free energies by 0.3 kJ/mol on average (0.4% of a typical barrier), and by at most 3.", "separate_reactants": {"about": "The zero of every level is the cluster alone at 1 mol/L, and the etchant together with its waters at 1 mol/L, each in the continuum. Its metal has taken up no more water there, so the other levels include any that it then binds.", "cluster": {"centre": "Ga2", "centre's_charge": 1.12, "centre's_neighbours": [{"atoms": "Ga2–P5", "group": "PH₂, which leaves", "length_ang": 2.334, "bond_order": 0.93, "charge": -0.23}, {"atoms": "Ga2–O1", "group": "OH", "length_ang": 1.851, "bond_order": 0.69, "charge": -0.94, "hydrogen_bonds_accepted": 0, "angle_from_the_leaving_atom": 122}, {"atoms": "Ga2–O3", "group": "OH", "length_ang": 1.849, "bond_order": 0.69, "charge": -0.94, "hydrogen_bonds_accepted": 0, "angle_from_the_leaving_atom": 123}, {"atoms": "Ga2–O4", "group": "OH₂", "length_ang": 2.085, "bond_order": 0.33, "charge": -0.68, "hydrogen_bonds_accepted": 0, "angle_from_the_leaving_atom": 106}], "highest_filled_eV": -9.185, "lowest_empty_eV": 0.52}, "etchant_with_its_waters": {"molecules": "OH⁻ + 3 H₂O", "highest_filled_eV": -9.85}}, "mechanism": "hydrolysis, in which the metal's uptake of water isn't counted as a step of its own", "lowest_path_found": [{"point": "the reactants' complex", "molecules": "GaH₅PO₃⁻ + 4 H₂O", "free_energy_at_25_C_kJ_per_mol": {"ωB97M-V": -51.6, "PBE0-D3(BJ)": -53.1, "r²SCAN-D4": -57.6, "LC-ωPBE-D3(BJ)": -47.0, "CCSD(T)": -52.1, "ωB97M-V in C-PCM": -70.5}, "energy_without_thermal_terms_by_ωB97M-V_kJ_per_mol": -131.6, "centre": "Ga2", "centre's_charge": 1.08, "centre's_neighbours": [{"atoms": "Ga2–P5", "group": "PH₂, which leaves", "length_ang": 2.356, "bond_order": 0.9, "charge": -0.26}, {"atoms": "Ga2–O1", "group": "OH", "length_ang": 1.906, "bond_order": 0.57, "charge": -0.86, "hydrogen_bonds_accepted": 2, "angle_from_the_leaving_atom": 111}, {"atoms": "Ga2–O3", "group": "OH", "length_ang": 1.885, "bond_order": 0.61, "charge": -0.91, "hydrogen_bonds_accepted": 1, "angle_from_the_leaving_atom": 119}, {"atoms": "Ga2–O4", "group": "OH", "length_ang": 1.884, "bond_order": 0.61, "charge": -0.9, "hydrogen_bonds_accepted": 1, "angle_from_the_leaving_atom": 115}]}, {"point": "saddle 1", "what": "Between the two ends of its descents, Ga2–O7 forms and Ga2–P5 breaks.", "unstable_mode_per_cm": "99i", "that_mode_mostly_changes": ["Ga2–P5"], "free_energy_at_25_C_kJ_per_mol": {"ωB97M-V": 37.4, "PBE0-D3(BJ)": 35.9, "r²SCAN-D4": 29.8, "LC-ωPBE-D3(BJ)": 46.6, "CCSD(T)": 42.9, "ωB97M-V in C-PCM": 18.6}, "energy_without_thermal_terms_by_ωB97M-V_kJ_per_mol": -35.1, "centre": "Ga2", "centre's_charge": 1.28, "centre's_neighbours": [{"atoms": "Ga2–P5", "group": "PH₂, which leaves", "length_ang": 3.292, "bond_order": 0.24, "charge": -0.66}, {"atoms": "Ga2–O1", "group": "OH", "length_ang": 1.874, "bond_order": 0.62, "charge": -0.89, "hydrogen_bonds_accepted": 1, "angle_from_the_leaving_atom": 168}, {"atoms": "Ga2–O3", "group": "OH", "length_ang": 1.847, "bond_order": 0.69, "charge": -0.94, "hydrogen_bonds_accepted": 0, "angle_from_the_leaving_atom": 79}, {"atoms": "Ga2–O4", "group": "OH", "length_ang": 1.864, "bond_order": 0.62, "charge": -0.89, "hydrogen_bonds_accepted": 1, "angle_from_the_leaving_atom": 82}, {"atoms": "Ga2–O7", "group": "OH₂", "length_ang": 1.975, "bond_order": 0.41, "charge": -0.72, "hydrogen_bonds_accepted": 0, "angle_from_the_leaving_atom": 72}]}, {"point": "intermediate 1", "what": "an intermediate with the bond broken, and no new group other than water on the metal", "molecules": "GaH₅O₄ + H₂P⁻ + 3 H₂O", "free_energy_at_25_C_kJ_per_mol": {"ωB97M-V": 21.3, "PBE0-D3(BJ)": 16.9, "r²SCAN-D4": 9.6, "LC-ωPBE-D3(BJ)": 26.4, "CCSD(T)": 23.0, "ωB97M-V in C-PCM": 4.5}, "energy_without_thermal_terms_by_ωB97M-V_kJ_per_mol": -46.8, "centre": "Ga2", "centre's_charge": 1.37, "centre's_neighbours": [{"atoms": "Ga2–P5", "group": "PH₂, which leaves", "length_ang": 4.095, "bond_order": 0, "charge": -0.65}, {"atoms": "Ga2–O1", "group": "OH₂", "length_ang": 1.943, "bond_order": 0.45, "charge": -0.74, "hydrogen_bonds_accepted": 0, "angle_from_the_leaving_atom": 46}, {"atoms": "Ga2–O3", "group": "OH", "length_ang": 1.857, "bond_order": 0.64, "charge": -0.9, "hydrogen_bonds_accepted": 1, "angle_from_the_leaving_atom": 81}, {"atoms": "Ga2–O4", "group": "OH", "length_ang": 1.851, "bond_order": 0.65, "charge": -0.89, "hydrogen_bonds_accepted": 1, "angle_from_the_leaving_atom": 152}, {"atoms": "Ga2–O7", "group": "OH", "length_ang": 1.84, "bond_order": 0.7, "charge": -0.94, "hydrogen_bonds_accepted": 0, "angle_from_the_leaving_atom": 85}]}, {"point": "saddle 2", "what": "Between the two ends of its descents, H10 moves from O1 to P5.", "unstable_mode_per_cm": "886i", "that_mode_mostly_changes": ["P5–H10", "O1–H10"], "free_energy_at_25_C_kJ_per_mol": {"ωB97M-V": 17.7, "PBE0-D3(BJ)": 11.8, "r²SCAN-D4": 1.6, "LC-ωPBE-D3(BJ)": 21.3, "CCSD(T)": 19.6, "ωB97M-V in C-PCM": -1.3}, "energy_without_thermal_terms_by_ωB97M-V_kJ_per_mol": -40.6, "note": "By ωB97M-V, with the thermal terms, it lies under a neighbouring minimum, and so is no barrier from that side.", "centre": "Ga2", "centre's_charge": 1.36, "centre's_neighbours": [{"atoms": "Ga2–P5", "group": "PH₂, which leaves", "length_ang": 3.979, "bond_order": 0, "charge": -0.54}, {"atoms": "Ga2–O1", "group": "OH₂", "length_ang": 1.92, "bond_order": 0.49, "charge": -0.78, "hydrogen_bonds_accepted": 0, "angle_from_the_leaving_atom": 46}, {"atoms": "Ga2–O3", "group": "OH", "length_ang": 1.845, "bond_order": 0.69, "charge": -0.94, "hydrogen_bonds_accepted": 0, "angle_from_the_leaving_atom": 80}, {"atoms": "Ga2–O4", "group": "OH", "length_ang": 1.855, "bond_order": 0.65, "charge": -0.89, "hydrogen_bonds_accepted": 1, "angle_from_the_leaving_atom": 155}, {"atoms": "Ga2–O7", "group": "OH", "length_ang": 1.862, "bond_order": 0.62, "charge": -0.9, "hydrogen_bonds_accepted": 1, "angle_from_the_leaving_atom": 87}], "other_changing_bonds": [{"atoms": "O1–H10", "length_ang": 1.162, "bond_order": 0.47}, {"atoms": "P5–H10", "length_ang": 1.84, "bond_order": 0.43}]}, {"point": "the products' complex", "molecules": "GaH₄O₄⁻ + H₃P + 3 H₂O", "free_energy_at_25_C_kJ_per_mol": {"ωB97M-V": -61.6, "PBE0-D3(BJ)": -51.2, "r²SCAN-D4": -60.6, "LC-ωPBE-D3(BJ)": -56.9, "CCSD(T)": -62.0, "ωB97M-V in C-PCM": -75.5}, "energy_without_thermal_terms_by_ωB97M-V_kJ_per_mol": -123.3, "centre": "Ga2", "centre's_charge": 1.33, "centre's_neighbours": [{"atoms": "Ga2–P5", "group": "PH₃, which leaves", "length_ang": 3.991, "bond_order": 0, "charge": 0.04}, {"atoms": "Ga2–O1", "group": "OH", "length_ang": 1.87, "bond_order": 0.61, "charge": -0.91, "hydrogen_bonds_accepted": 1}, {"atoms": "Ga2–O3", "group": "OH", "length_ang": 1.861, "bond_order": 0.67, "charge": -0.95, "hydrogen_bonds_accepted": 0}, {"atoms": "Ga2–O4", "group": "OH", "length_ang": 1.868, "bond_order": 0.62, "charge": -0.9, "hydrogen_bonds_accepted": 1}, {"atoms": "Ga2–O8", "group": "OH", "length_ang": 1.87, "bond_order": 0.61, "charge": -0.91, "hydrogen_bonds_accepted": 1}]}], "barrier": {"at_25_C_kJ_per_mol": {"ωB97M-V": 89.1, "PBE0-D3(BJ)": 89.0, "r²SCAN-D4": 87.4, "LC-ωPBE-D3(BJ)": 93.6, "CCSD(T)": 95.0, "ωB97M-V in C-PCM": 89.1}, "range_over_the_methods_kJ_per_mol": 7.6, "that_range_as_percent_of_ωB97M-V's_barrier": 9, "by_ωB97M-V_it_runs": "from the reactants' complex to saddle 1", "its_parts_by_ωB97M-V_kJ_per_mol": {"energy_in_a_vacuum": 94.8, "the_continuum": 1.7, "zero_point_energy": -6.4, "thermal_enthalpy": -0.3, "minus_T_times_entropy": -0.7}, "the_same_rise_by_the_structures'_B3LYP-D4_kJ_per_mol": 104.7}, "rates": [{"celsius": 25, "barrier_by_ωB97M-V_kJ_per_mol": 89.1, "log10_of_the_rate_per_second_with_1_mol_per_L_of_etchant": {"ωB97M-V": -2.8, "PBE0-D3(BJ)": -2.8, "r²SCAN-D4": -2.5, "LC-ωPBE-D3(BJ)": -3.6, "CCSD(T)": -3.9, "ωB97M-V in C-PCM": -2.8}}, {"celsius": 80, "barrier_by_ωB97M-V_kJ_per_mol": 89.0, "log10_of_the_rate_per_second_with_1_mol_per_L_of_etchant": {"ωB97M-V": -0.3, "PBE0-D3(BJ)": -0.3, "r²SCAN-D4": 0.0, "LC-ωPBE-D3(BJ)": -1.0, "CCSD(T)": -1.2, "ωB97M-V in C-PCM": -0.3}}], "another_path": {"mechanism": "hydrolysis, in which the metal's uptake of water isn't counted as a step of its own", "points": ["the reactants' complex", {"point": "saddle 3", "what": "Between the two ends of its descents, H21 moves from O9 to P5.", "unstable_mode_per_cm": "158i", "that_mode_mostly_changes": ["O9–H21"], "free_energy_at_25_C_kJ_per_mol": {"ωB97M-V": 56.6, "PBE0-D3(BJ)": 48.6, "r²SCAN-D4": 40.5, "LC-ωPBE-D3(BJ)": 47.3, "CCSD(T)": 56.9, "ωB97M-V in C-PCM": 50.2}, "energy_without_thermal_terms_by_ωB97M-V_kJ_per_mol": -12.4, "centre": "Ga2", "centre's_charge": 1.19, "centre's_neighbours": [{"atoms": "Ga2–P5", "group": "PH₃, which leaves", "length_ang": 2.404, "bond_order": 0.69, "charge": 0.18}, {"atoms": "Ga2–O1", "group": "OH", "length_ang": 1.865, "bond_order": 0.63, "charge": -0.91, "hydrogen_bonds_accepted": 1, "angle_from_the_leaving_atom": 108}, {"atoms": "Ga2–O3", "group": "OH", "length_ang": 1.863, "bond_order": 0.63, "charge": -0.87, "hydrogen_bonds_accepted": 2, "angle_from_the_leaving_atom": 103}, {"atoms": "Ga2–O4", "group": "OH", "length_ang": 1.851, "bond_order": 0.69, "charge": -0.94, "hydrogen_bonds_accepted": 0, "angle_from_the_leaving_atom": 113}], "other_changing_bonds": [{"atoms": "P5–H21", "length_ang": 1.472, "bond_order": 0.84}, {"atoms": "O9–H21", "length_ang": 1.673, "bond_order": 0.13}]}, {"point": "intermediate 2", "what": "an intermediate with the bond whole, and no new group other than water on the metal", "molecules": "GaH₆PO₃ + OH⁻ + 3 H₂O", "free_energy_at_25_C_kJ_per_mol": {"ωB97M-V": 36.2, "PBE0-D3(BJ)": 32.7, "r²SCAN-D4": 23.6, "LC-ωPBE-D3(BJ)": 27.5, "CCSD(T)": 37.6, "ωB97M-V in C-PCM": 31.9}, "energy_without_thermal_terms_by_ωB97M-V_kJ_per_mol": -31.9, "centre": "Ga2", "centre's_charge": 1.2, "centre's_neighbours": [{"atoms": "Ga2–P5", "group": "PH₃, which leaves", "length_ang": 2.464, "bond_order": 0.58, "charge": 0.28}, {"atoms": "Ga2–O1", "group": "OH", "length_ang": 1.833, "bond_order": 0.69, "charge": -0.94, "hydrogen_bonds_accepted": 1, "angle_from_the_leaving_atom": 105}, {"atoms": "Ga2–O3", "group": "OH", "length_ang": 1.855, "bond_order": 0.65, "charge": -0.91, "hydrogen_bonds_accepted": 1, "angle_from_the_leaving_atom": 105}, {"atoms": "Ga2–O4", "group": "OH", "length_ang": 1.846, "bond_order": 0.7, "charge": -0.94, "hydrogen_bonds_accepted": 0, "angle_from_the_leaving_atom": 107}]}, {"point": "saddle 4", "what": "Between the two ends of its descents, Ga2–O8 forms and Ga2–P5 breaks.", "unstable_mode_per_cm": "98i", "that_mode_mostly_changes": ["Ga2–O8"], "free_energy_at_25_C_kJ_per_mol": {"ωB97M-V": 47.3, "PBE0-D3(BJ)": 49.1, "r²SCAN-D4": 35.4, "LC-ωPBE-D3(BJ)": 42.3, "CCSD(T)": 51.1, "ωB97M-V in C-PCM": 39.1}, "energy_without_thermal_terms_by_ωB97M-V_kJ_per_mol": -24.8, "centre": "Ga2", "centre's_charge": 1.16, "centre's_neighbours": [{"atoms": "Ga2–P5", "group": "PH₃, which leaves", "length_ang": 2.434, "bond_order": 0.6, "charge": 0.3}, {"atoms": "Ga2–O1", "group": "OH", "length_ang": 1.85, "bond_order": 0.68, "charge": -0.95, "hydrogen_bonds_accepted": 0, "angle_from_the_leaving_atom": 113}, {"atoms": "Ga2–O3", "group": "OH", "length_ang": 1.858, "bond_order": 0.65, "charge": -0.92, "hydrogen_bonds_accepted": 1, "angle_from_the_leaving_atom": 109}, {"atoms": "Ga2–O4", "group": "OH", "length_ang": 1.874, "bond_order": 0.64, "charge": -0.96, "hydrogen_bonds_accepted": 0, "angle_from_the_leaving_atom": 105}, {"atoms": "Ga2–O8", "group": "OH", "length_ang": 2.691, "bond_order": 0.14, "charge": -0.92, "hydrogen_bonds_accepted": 2, "angle_from_the_leaving_atom": 70}]}, "the products' complex"], "barrier_at_25_C_kJ_per_mol": {"ωB97M-V": 108.2, "PBE0-D3(BJ)": 102.2, "r²SCAN-D4": 98.1, "LC-ωPBE-D3(BJ)": 94.3, "CCSD(T)": 109.0, "ωB97M-V in C-PCM": 120.7}}, "net_reaction": {"about": "That bond's reaction with the neutral reagent, between separate molecules in the continuum with no explicit water, each at 1 mol/L but for water, which is pure. Against eight measured equilibria, ωB97M-V's net reactions are 28 kJ/mol (109%) too favourable for the four in which HF replaces a borate's OH, and 6 (47%) off on average for the rest.", "smiles": "O + [OH][Ga]([OH])(<-[OH2])[PH2] >> P + [OH][Ga]([OH])([OH])<-[OH2]", "free_energy_at_25_C_kJ_per_mol": {"ωB97M-V": -19.5, "PBE0-D3(BJ)": -9.1, "r²SCAN-D4": -17.5, "LC-ωPBE-D3(BJ)": -17.4, "CCSD(T)": -17.9, "ωB97M-V in C-PCM": -21.0}, "energy_without_thermal_terms_by_ωB97M-V_kJ_per_mol": -0.2}, "starts_in_the_search": 8912, "series": ["Ga(OH)₂(H₂O) bound to an element of group V, in which what changes is the group that leaves", "M(OH)₂(H₂O)–PH₂, in which what changes is the element M", "Ga(OH)₂(H₂O)–PH₂ with each etchant"], "structures_ang": {"the separate cluster": ["O -1.151 -0.376 1.801", "Ga -0.416 0.372 0.276", "O -0.012 2.095 0.812", "O 1.518 -0.405 0.326", "P -1.247 -0.120 -1.848", "H -1.547 -1.241 1.620", "H 0.282 2.644 0.070", "H 1.588 -1.322 0.006", "H 1.930 -0.399 1.209", "H -0.044 0.250 -2.509", "H -0.902 -1.498 -1.764"], "the reactants' complex": ["O 0.691 1.232 0.053", "Ga -0.590 0.628 -1.223", "O -0.021 -1.081 -1.777", "O -2.118 0.100 -0.253", "P -0.974 2.276 -2.863", "O 2.582 -0.689 0.666", "O 0.240 0.984 2.695", "O 0.498 -2.602 0.416", "O -1.363 -1.212 1.989", "H 1.039 2.106 -0.180", "H 0.760 -1.025 -2.347", "H -2.673 0.858 -0.024", "H 1.983 0.054 0.415", "H 0.337 2.198 -3.410", "H -1.536 1.375 -3.810", "H 1.971 -1.458 0.664", "H 0.420 1.117 1.724", "H 1.095 0.731 3.072", "H -0.142 -2.206 1.052", "H 0.308 -2.110 -0.426", "H -0.795 -0.518 2.392", "H -1.712 -0.756 1.175"], "saddle 1": ["O -2.037 -0.350 -0.674", "Ga -0.606 -1.239 0.145", "O -1.335 -2.748 0.922", "O 0.697 -1.357 -1.183", "P 1.908 -2.236 2.021", "O 1.628 1.073 -1.855", "O -0.213 0.191 1.448", "O 0.321 2.362 0.172", "O -2.208 2.294 -0.873", "H -2.372 -0.824 -1.449", "H -0.627 -3.157 1.447", "H 1.278 0.160 -1.653", "H 1.477 -1.796 -0.807", "H 2.137 -1.156 2.931", "H 2.903 -1.779 1.104", "H 1.276 1.291 -2.731", "H 0.588 -0.170 1.900", "H 0.045 1.080 0.997", "H 0.835 1.990 -0.589", "H -0.588 2.495 -0.197", "H -2.197 1.295 -0.805", "H -2.912 2.583 -0.273"], "intermediate 1": ["O 1.010 -0.827 0.026", "Ga 0.946 1.092 0.321", "O -0.701 1.670 -0.311", "O 0.920 1.341 2.154", "P 0.700 -1.277 -3.010", "O -1.220 0.013 3.134", "O 2.433 1.811 -0.490", "O -1.242 -1.788 1.048", "O -2.176 -0.419 -1.196", "H 0.938 -1.039 -1.017", "H -0.601 2.339 -1.006", "H 1.738 1.039 2.578", "H -0.436 0.541 2.821", "H 1.752 -2.210 -3.249", "H 1.484 -0.140 -3.371", "H -1.339 -1.163 1.809", "H 2.525 1.478 -1.397", "H -1.961 0.638 3.135", "H 0.212 -1.278 0.446", "H -1.742 -1.370 0.308", "H -1.569 -0.837 -1.834", "H -1.672 0.386 -0.899"], "saddle 2": ["O 1.060 -0.993 0.102", "Ga 1.052 0.926 0.181", "O 2.688 1.487 -0.463", "O 0.762 1.444 1.939", "P 1.540 -1.693 -2.775", "O -1.218 0.000 3.061", "O -0.424 1.550 -0.767", "O -1.375 -1.785 0.956", "O -2.420 -0.219 -1.055", "H 1.224 -1.320 -1.001", "H 2.938 0.962 -1.239", "H 1.557 1.327 2.480", "H -0.500 0.573 2.673", "H 2.669 -0.826 -2.887", "H 0.633 -0.717 -3.286", "H -1.401 -1.192 1.745", "H -0.165 1.834 -1.657", "H -1.987 0.582 3.149", "H 0.183 -1.375 0.402", "H -1.867 -1.284 0.261", "H -3.246 0.246 -0.855", "H -1.703 0.471 -0.965"], "the products' complex": ["O 0.141 1.488 0.939", "Ga 1.352 0.198 0.334", "O 2.916 1.114 -0.084", "O 1.554 -1.092 1.671", "P -0.449 2.119 -2.665", "O -1.601 -2.004 -0.242", "O -2.423 0.550 0.647", "O 0.700 -0.818 -1.094", "O -0.497 -2.712 2.225", "H 0.263 2.326 0.469", "H 3.547 0.540 -0.543", "H 1.952 -0.720 2.472", "H -0.136 -3.611 2.265", "H 0.177 3.101 -1.855", "H -0.695 2.991 -3.757", "H -2.243 -0.362 0.325", "H -1.733 2.277 -2.082", "H -1.517 0.934 0.755", "H -0.773 -1.604 -0.619", "H 0.473 -0.235 -1.838", "H 0.293 -2.123 2.055", "H -1.301 -2.357 0.626"], "saddle 3": ["O 2.162 -0.322 -1.678", "Ga 1.236 0.954 -0.683", "O 1.355 0.494 1.118", "O 1.833 2.691 -0.912", "P -1.113 0.716 -1.135", "O 0.522 -2.549 -1.337", "O -1.003 1.341 2.405", "O -0.014 -1.943 1.325", "O -2.340 -0.718 1.342", "H 2.258 -0.051 -2.604", "H 2.240 0.632 1.488", "H 0.289 -2.393 -0.390", "H 1.778 2.966 -1.840", "H -1.354 0.080 -2.365", "H -1.748 1.958 -1.310", "H 1.128 -1.800 -1.546", "H -1.593 0.603 2.081", "H -0.128 1.117 2.019", "H 0.550 -1.137 1.336", "H -0.951 -1.573 1.351", "H -1.869 -0.002 -0.095", "H -3.239 -1.065 1.429"], "intermediate 2": ["O 1.763 0.081 -0.406", "Ga 0.852 -1.499 -0.597", "O 0.186 -1.729 -2.314", "O 1.776 -2.998 -0.046", "P -1.134 -1.284 0.845", "O -1.618 0.462 -2.218", "O -0.460 2.589 1.573", "O 1.431 0.658 2.295", "O 0.043 2.036 -0.885", "H 1.158 0.856 -0.641", "H -0.243 -2.593 -2.417", "H -1.612 0.023 1.029", "H 2.120 -2.889 0.853", "H -0.991 -1.747 2.164", "H -2.280 -1.972 0.409", "H -1.070 -0.341 -2.353", "H -1.375 2.314 1.730", "H -0.290 2.405 0.572", "H -1.000 1.092 -1.730", "H 1.652 0.403 1.367", "H 0.735 1.342 2.167", "H 0.357 2.794 -1.397"], "saddle 4": ["O -0.229 -0.257 2.339", "Ga -1.278 0.152 0.871", "O -1.369 -0.985 -0.596", "O -2.982 0.136 1.650", "P -0.962 2.433 0.082", "O 2.465 -1.738 0.494", "O 0.618 0.036 -2.398", "O 1.258 0.499 0.038", "O 0.124 -3.213 0.075", "H 0.675 -0.139 2.002", "H -0.776 -0.679 -1.313", "H -3.674 0.238 0.981", "H 0.991 -2.773 0.229", "H -0.552 2.541 -1.256", "H 0.028 3.151 0.771", "H 3.117 -1.865 -0.210", "H 0.937 0.303 -1.459", "H -2.052 3.326 0.127", "H 0.279 0.852 -2.794", "H 1.815 1.267 0.226", "H -0.469 -2.459 -0.162", "H 2.035 -0.826 0.304"]}, "run_times": ["search by a learned potential (OrbMol-v2) plus a model of solvation, 6 runs (11 to 22 atoms): 83 to 1,079 s each on 16 vCPUs (AMD EPYC, Intel Xeon).", "convergence of saddles, with the descents to their ends, by B3LYP-D4 in C-PCM water, in PySCF, 4 runs (22 atoms): 418 to 648 s each on 8 vCPUs (AMD EPYC, Intel Xeon).", "relaxation of the lowest candidates by B3LYP-D4 in C-PCM water, in PySCF, 4 runs (22 atoms): 319 to 442 s each on 8 vCPUs (AMD EPYC).", "vibrations by B3LYP-D4 in C-PCM water, in PySCF, 8 runs (22 atoms): 417 to 693 s each on 16 vCPUs (AMD EPYC).", "def2-TZVPD single points in PySCF, in four functionals in SMD water, and in ωB97M-V also in C-PCM and a vacuum, 13 runs (3 to 22 atoms): 18 to 946 s each on 4 vCPUs (AMD EPYC, Intel Xeon).", "relaxation of the lowest candidates by B3LYP-D4 in C-PCM water, in PySCF, 5 runs (3 to 11 atoms): 14 to 141 s each on 4 vCPUs (AMD EPYC).", "vibrations by B3LYP-D4 in C-PCM water, in PySCF, 5 runs (3 to 11 atoms): 7 to 197 s each on 4 vCPUs (AMD EPYC).", "search by a learned potential (OrbMol-v2) plus a model of solvation, 3 runs (3 to 10 atoms): 10 to 220 s each on 4 vCPUs (AMD EPYC)."]}